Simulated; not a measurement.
{"material": "PdSb₂", "family": "compounds of solder joints and wire bonds", "design": {"compound": "PdSb2", "pad": "Pd", "solder": "Sb"}, "formula": "PdSb2", "started_from": "a measured structure of the plain compound (Zeitschrift für anorganische und allgemeine Chemie, 1994; Crystallography Open Database 9012347)", "space_group_of_that_start": "Pa-3", "method": "r²SCAN, at 0 K, with the cell and atoms relaxed and without spin–orbit coupling", "check_against_measurements": {"summary": "For plain compounds the change of volume passed its check against diffraction, where differences between two missed by 1.6 percentage points (root mean square, 106 crystals), or 2.1 for those of Fe and Co (19). Differences in the heat missed calorimetry's by 11 kJ for each mole of atoms on 44 crystals, and by 9 on 8 of Fe and Co. Young's modulus was compared with measurements on 15, one of them calculated in another structure, while Fe₃Al, tried later, gave no value. The energy above rivals is unchecked.", "properties": {"change of volume": {"bar": "met", "least_change_taken_as_resolved": "2.2 percentage points"}, "heat of reaction": {"bar": "missed, with an error in a change of 11 kJ for each mole of atoms, against a bar of 8 and 27 for predicting no change", "least_change_taken_as_resolved": "11.1 kJ/mol of atoms"}, "Young's modulus": {"bar": "missed, with an error in a ratio of a factor of 1.33, against a bar of 1.22 and 1.58 for predicting no change", "least_change_taken_as_resolved": "34%"}}}, "warnings": "The compound is in the lowest of the ordered structures that were tried, which isn't always the one that is known, and it may form only when hot or under pressure. Most measured compounds of Cu, Ni, Fe and Co give out more heat than is calculated, so a positive heat needn't mean that one doesn't form. The rivals are the elements and a list of binary compounds, calculated in the same way, with no solid solutions or ternary compounds. Phonons aren't tested.", "volume_change_on_forming_from_the_solid_elements_percent": -11.15, "heat_of_formation_kJ_per_mole_of_atoms": -33.65, "energy_above_its_rivals_kJ_per_mole_of_atoms": -5.59, "rivals_lowest_mixture_by_shares_of_the_atoms": {"Sb": 0.333, "PdSb": 0.667}, "largest_move_of_an_atom_on_relaxing_angstrom": 0.01, "largest_strain_of_the_cells_shape_percent": 0.0, "passes_the_test_of_stability": true, "test_of_stability": "On relaxing, no atom moves by over 0.6 Å and the cell's shape strains by at most 12%. The crystal also lies at most 5 kJ for each mole of atoms above its rivals, or, if the compound without additives already lies above its own rivals, at most 5 kJ more than that.", "volume_cubic_angstrom_per_atom": 23.137, "density_g_per_cm3": 8.372, "structure_before_relaxing": {"cell_angstrom": [[6.464, 0.0, 0.0], [0.0, 6.464, 0.0], [0.0, 0.0, 6.464]], "symbols": ["Pd", "Pd", "Pd", "Pd", "Sb", "Sb", "Sb", "Sb", "Sb", "Sb", "Sb", "Sb"], "fractional_positions": [[0.0, 0.0, 0.0], [0.5, 0.0, 0.5], [0.5, 0.5, 0.0], [0.0, 0.5, 0.5], [0.3733, 0.3733, 0.3733], [0.6267, 0.6267, 0.6267], [0.1267, 0.6267, 0.8733], [0.8733, 0.3733, 0.1267], [0.8733, 0.1267, 0.6267], [0.1267, 0.8733, 0.3733], [0.6267, 0.8733, 0.1267], [0.3733, 0.1267, 0.8733]]}, "structure_after_relaxing": {"cell_angstrom": [[6.5237, 0.0, 0.0], [-0.0, 6.5237, 0.0], [0.0, 0.0, 6.5237]], "symbols": ["Pd", "Pd", "Pd", "Pd", "Sb", "Sb", "Sb", "Sb", "Sb", "Sb", "Sb", "Sb"], "fractional_positions": [[0.0, 0.0, 0.0], [0.5, 0.0, 0.5], [0.5, 0.5, 0.0], [-0.0, 0.5, 0.5], [0.37415, 0.37415, 0.37415], [0.62585, 0.62585, 0.62585], [0.12585, 0.62585, 0.87415], [0.87415, 0.37415, 0.12585], [0.87415, 0.12585, 0.62585], [0.12585, 0.87415, 0.37415], [0.62585, 0.87415, 0.12585], [0.37415, 0.12585, 0.87415]]}, "hill_moduli_GPa": {"young": 97.6, "bulk": 95.9, "shear": 36.7}, "elastic_constants_in_the_relaxed_structures_axes_GPa": [[170.6, 58.5, 58.5, 0.0, -0.0, 0.0], [58.5, 170.6, 58.5, -0.0, -0.0, 0.0], [58.5, 58.5, 170.6, 0.0, -0.0, 0.0], [0.0, -0.0, 0.0, 27.4, 0.0, -0.0], [-0.0, -0.0, -0.0, 0.0, 27.4, -0.0], [0.0, 0.0, 0.0, -0.0, -0.0, 27.4]], "elasticity": "Voigt order xx, yy, zz, yz, xz, xy, with engineering shears, from stresses under strains of about 1% with the atoms relaxed. The moduli are Hill's means for random grains.", "run_times": ["r²SCAN relaxation of the cell, 2 runs (12 atoms): 9 to 18 s each on 16 vCPUs (AMD EPYC).", "r²SCAN relaxation in a strained cell, 3 runs (12 atoms): 53 to 109 s each on 16 vCPUs (AMD EPYC).", "r²SCAN bands in the DFT code (12 atoms): 7 s on 16 vCPUs (AMD EPYC)."]}